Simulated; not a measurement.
{"formula": "Ba2CaMoO6", "space_group": "C2/m", "property": "elastic stiffness", "method": {"name": "r²SCAN, from the stresses under small strains with the atoms relaxed, at 0 K", "program": "dft", "known_error": "In our tests of r²SCAN on semiconductors and insulators without moments, the bulk modulus was typically 6% from the measured one (167 crystals), and the shear modulus 4%, mostly too high (57)."}, "notes": ["The remaining notes are on the crystal's structure and ground state.", "The gap in r²SCAN is typically 20 to 30% too narrow, by our tests."], "caution": "Some of these results are doubtful; see the notes after them.", "values": {"bulk_modulus_GPa": null, "shear_modulus_GPa": null, "young_modulus_GPa": null, "poisson_ratio": null, "elastically_stable": null, "elastic_constants_GPa": null, "density_g_per_cm3": 5.7}, "structure": {"cell": {"a": 10.265, "b": 5.922, "c": 5.954, "beta": 125.34}, "sites": [["Ba", "4i", 0.2498, 0, 0.7487], ["Ca", "2a", 0, 0, 0], ["Mo", "2d", 0, 0.5, 0.5], ["O", "4i", 0.2721, 0, 0.2339], ["O", "8j", 0.0198, 0.2709, 0.2926]], "relaxed_in": "r²SCAN", "starting_structure": "a calculated one from the Alexandria database"}, "ground_state": {"method": "r²SCAN", "program": "dft", "energy_above_hull_meV_per_atom": 0, "magnetic_order": "none"}, "notes_on_the_results": {"notes": ["A strain of about 1% moves atoms by up to 0.29 Å, too far for the stresses to be taken as linear in it, so there are no reliable elastic constants. The crystal is very soft along that motion, or unstable. Atoms of the site O2, counting that element's sites in the structure's order, move furthest, one of them roughly along [112], under the strain ε₅ = +1.5%, ε₆ = −1.5% (x along a and y in the plane of a and b).", "A linear fit to the stresses all the same gives, in GPa, C₁₁ = 214, C₁₂ = 73.5, C₁₃ = 83.8, C₂₂ = 198, C₂₃ = 90.7, C₃₃ = 200, C₄₄ = 41.6, C₅₅ = 43.9, C₆₆ = 50.8, C₁₅ = 3.9, C₂₅ = −7.6, C₃₅ = 0.8, C₄₆ = −1.2 (atoms relaxed under strains of about 1%, x along a and y in the plane of a and b). Hill's mean of those gives a bulk modulus of 123 GPa and a shear modulus of 50.6 GPa. These numbers may be far off, and don't count as results."]}, "run_times": {"this_property": ["r²SCAN relaxation in a fixed cell for the elastic constants, 8 runs (10 atoms, 5×5×5 k-mesh): from 9 s (3 steps) to 26 s (8 steps) on 16 vCPUs (Intel Xeon), summing to 1.9 min."]}}